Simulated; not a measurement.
{"formula": "RbNaTeO4", "space_group": "P6_3", "property": "relaxed structure and formation energy", "method": {"name": "r²SCAN", "program": "dft", "known_error": "On oxides and halides in our tests, it missed measured formation enthalpies by 0.07 eV per atom and volumes by 1% on average. Its competing phases and elements may have used any of our builds. Put on one zero, their energies agreed within 0.13 meV per atom in nine of ten, but about one magnetic run in fifty ended in another state."}, "notes": ["A learned potential took the relaxation's first steps, and DFT finished it. No distortion of lower symmetry was looked for, except any that an order of spins or orbitals brings, so the crystal may be unstable against one.", "The values with spin–orbit coupling rest on a further run, with no atom moved. All the others leave it out.", "The hull is built from a list of measured and predicted phases of these elements, in the same method. Most of those were relaxed by a learned potential and then loosely by DFT, which in a few left the potential's cell as it was.", "A label such as O1 counts that element's sites, in the structure's order.", "The formation energy is relative to bcc Rb, bcc Na, trigonal Te and O₂ molecules.", "Our list of phases has no other structure of this formula, so none was compared.", "The gap in r²SCAN is typically 20 to 30% too narrow, by our tests."], "structure": {"cell": {"a": 5.887, "c": 9.892}, "sites": [["Rb", "2a", 0, 0, 0], ["Na", "2b", "1/3", "2/3", 0.1866], ["Te", "2b", "1/3", "2/3", 0.7837], ["O", "2b", "1/3", "2/3", 0.9669], ["O", "6c", 0.0569, 0.3576, 0.7267]], "relaxed_in": "r²SCAN", "before_relaxation": {"source": "a calculated one from the Open Quantum Materials Database", "space_group": "P6_3", "cell": {"a": 5.746, "c": 9.64}, "sites": [["Rb", "2a", 0, 0, 0], ["Na", "2b", "1/3", "2/3", 0.2078], ["Te", "2b", "1/3", "2/3", 0.7942], ["O", "2b", "1/3", "2/3", 0.9839], ["O", "6c", 0.0583, 0.3381, 0.7373]]}}, "values": {"formation_energy_eV_per_atom": -1.464, "energy_above_hull_meV_per_atom": 74, "cohesive_energy_eV_per_atom": 3.67, "band_gap_eV": 3.45, "gap_is_direct": false, "least_direct_gap_eV": 3.52, "density_g_per_cm3": 3.36, "volume_Å3_per_atom": 21.21, "magnetic_order": "none", "formation_energy_with_spin_orbit_eV_per_atom": -1.456, "band_gap_with_spin_orbit_eV": 3.45, "least_direct_gap_with_spin_orbit_eV": 3.51, "dimensions_of_bonding": 3, "is_polar": true, "nearest_neighbours_Å": {"Te–O": 1.81, "Na–O": 2.17, "Rb–O": 2.98}, "neighbours": {"Rb": "9 O (3 at 2.98, 3 at 3.34 and 3 at 3.41 Å)", "Na": "4 O (1 at 2.17 and 3 at 2.26 Å) [NaO₄, with angles of 100 and 117°]", "Te": "4 O (1 at 1.81 and 3 at 1.82 Å) [TeO₄ tetrahedron]", "O1": "1 Te at 1.81 Å, 1 Na at 2.17 Å and 3 Rb at 3.41 Å", "O2": "1 Te at 1.82 Å, 1 Na at 2.26 Å and 2 Rb at 2.98 and 3.34 Å"}, "shortest_distances_of_other_pairs_Å": {"Rb–Na": 3.87}, "lowest_mixture_of_other_formulas": [{"formula": "Rb2TeO4", "space_group": "P4_122", "share_of_atoms": 0.5, "formation_energy_eV_per_atom": -1.517, "structure_is_by_analogy": true}, {"formula": "Na2TeO4", "space_group": "P4_122", "share_of_atoms": 0.5, "formation_energy_eV_per_atom": -1.558, "structure_is_by_analogy": true}], "energy_above_that_mixture_meV_per_atom": 74}, "notes_on_the_results": {"notes": ["Through its 4 O, Na shares corners with 4 Te. Through its 4 O, Te shares corners with 4 Na. That count leaves out Rb.", "No moments survive from a start with parallel spins.", "The band gap is indirect, from a point near k = (0, 0, 0.43) to Γ. At their nearest, the two edges' k-points lie 0.28 Å⁻¹ apart. The least direct gap lies at a point near k = (0, 0, 0.07). Here k is in the reciprocal axes of the conventional cell."]}, "run_times": {"relaxation_and_ground_state": ["The learned potential PET-MAD, first guess at the structure, which DFT may not use (14 atoms): 16 s on 4 vCPUs (AMD EPYC).", "r²SCAN single point, 3 runs (14 atoms): from 14 s (32 k-points) to 37 s (196 k-points) on 4 vCPUs (Intel Xeon), summing to 78 s.", "r²SCAN relaxation (14 atoms, 48 k-points, 5 steps): 28 s on 4 vCPUs (Intel Xeon).", "r²SCAN single point with band energies (14 atoms, 48 k-points, bands at 59 k-points): 12 s on 16 vCPUs (Intel Xeon).", "r²SCAN single point with band energies, 2 runs (14 atoms, 48 k-points): 20 s (bands at 12 k-points) and 30 s (bands at 27 k-points) on 4 vCPUs (Intel Xeon).", "r²SCAN+SOC single point with band energies (14 atoms, 32 k-points, bands at 11 k-points): 10 s on 16 vCPUs (Intel Xeon).", "Together these used 17 vCPU-minutes."]}}